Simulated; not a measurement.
{"material": "amorphous SiO₂/largely crystalline HfO₂ with an oxide layer of 75% Eu and 25% La", "family": "dipole layers between amorphous silica and largely crystalline hafnia", "design": {"dopant": "Eu", "codopant": "La", "share": 25}, "added_cations_1e14_per_cm2": {"Eu": 5.44, "La": 1.81}, "method": "Learned potentials made this structure. NEP89 quenched the two films, and PET-MAD relaxed them, and then, with every mass set to 25 u, melted the middle of the stack at 5000 K, held it at 3200 K for 4.5 ps, cooled it to 1400 K in 9 ps and then to 100 K, and relaxed it. r²SCAN in VASP at 420 eV (PAW, Γ point, dipole correction) then relaxed it for up to 12 steps, towards 0.12 eV/Å. Atoms tagged 0 stayed where the potentials put them, and those tagged 2 moved as one body. A threshold shift is the vacuum step of a blank, which is the same stack with a layer of HfO₂, less this stack's. The learned potential is poor for open 4f shells, so it melted Y in place of Eu, and only the DFT relaxation tells the two apart. There Eu is trivalent, with its 4f electrons held in the core, so their levels are left out of the gap. Our DFT code has no PAW file of Eu, Gd or Yb with 4f in the core, so VASP calculated these cells. The undoped ones are our DFT code's.", "check_against_measurements": "This method missed its check: for six elements, differences between mean shifts were 0.32 V off, where 0.25 was allowed and predicting no change gives 0.44. That supports a large change's direction, and not its size. The other quantities are unchecked. No measured shift was compared for Eu.", "limits": "There is no silicon channel, gate metal or fixed charge, and the layer was put at the interface by hand. The potentials have no explicit long-range electrostatics. PET-MAD's energies favour large dipoles more than r²SCAN's do, so it probably exaggerates differences between layers. The slab's free faces can set its gap. The melt's height is fixed by an assumed volume for each oxide, which the added thickness mostly repeats.", "note": "This is one small glass. Its step scatters from glass to glass by 0.6 to 1.2 V, depending on the layer, so only the mean of many is a prediction. A state's shares are of its weight inside VASP's PAW spheres, and another division would give other shares.", "zero_of_the_shifts": "The blank only adds HfO₂ to HfO₂, which should shift nothing, yet its vacuum step lies 0.26 ± 0.05 V from that of the stack with no layer, for an unknown cause. So the zero of these shifts is unsure by about that much, and those from the blank were mostly more negative than the measured ones.", "threshold_shift_of_all_cells_V": {"mean": -0.453, "standard_error": 0.068, "cells": 128, "mean_from_the_stack_with_no_layer": -0.188}, "r2SCAN": {"vacuum_step_hafnia_less_silica_eV": 0.279, "slab_gap_eV": 3.396, "highest_filled_state_shares": {"Si": 0.0, "O": 0.92, "Hf": 0.08, "Eu": 0.01, "La": 0.0}, "lowest_empty_state_shares": {"Si": 0.0, "O": 0.14, "Hf": 0.86, "Eu": 0.0, "La": 0.0}, "threshold_shift_V": -1.44, "largest_force_left_eV_per_angstrom": 0.368, "dopants": {"Eu": {"effective_coordination_number": 5.05, "oxygen_bond_angstrom": 2.283, "share_of_its_oxygens_on_Si": 0.36, "share_of_its_oxygens_on_Hf": 0.56}, "La": {"effective_coordination_number": 5.8, "oxygen_bond_angstrom": 2.438, "share_of_its_oxygens_on_Si": 0.18, "share_of_its_oxygens_on_Hf": 0.73}}, "Si_O_Si_bridges": 44, "oxygens_on_one_Si": 8, "O_O_bonds": 0}, "structure_from_the_learned_potentials": {"cell_angstrom": [10.5, 10.5, 30.0], "elements": "Si Si O O Si O Si O Si Si O O O O O O Si O O Si O O Si O O O O O Si O O O O Si O O Si Si O O Si O Si Si O O Si Si O O O O O O Si O O O O O O O Si O O Si O Si Si O O Si O O O O O O Hf O Hf O O O Hf O O O O O O O Hf O O Hf O O O Hf O Hf Hf Hf Hf O Hf O Hf Hf O Hf O O O O O Hf O O Hf Hf O O Hf Hf O O O O O O O O O Hf Hf O O O Hf O Hf Hf Eu O O O O Eu O Eu O O Eu O O Eu La O La Eu O O", "tags": "01010000111000011101111001001111111001100001110001010110001110011110111022211112211121111122122211112122122121122121211221212111121112221121111211111111111111111111", "positions_angstrom": [[4.026, 0.804, 6.313], [8.708, 1.381, 12.129], [7.85, 9.579, 5.467], [6.165, 7.62, 9.859], [6.425, 9.243, 6.224], [7.815, 1.216, 8.68], [9.622, 6.257, 6.142], [5.628, 2.714, 8.96], [4.879, 6.937, 10.58], [1.165, 1.571, 11.251], [1.541, 8.12, 11.444], [0.784, 2.546, 5.622], [5.471, 4.987, 5.673], [0.204, 5.222, 5.441], [9.85, 6.064, 7.76], [1.414, 6.469, 14.162], [7.122, 2.268, 9.695], [1.967, 9.473, 9.239], [6.724, 6.075, 7.734], [6.875, 6.292, 9.283], [10.397, 4.504, 9.925], [3.525, 3.893, 10.392], [2.01, 7.966, 9.855], [9.876, 7.841, 5.795], [8.093, 5.905, 5.632], [8.11, 9.528, 10.083], [2.8, 4.302, 5.561], [1.184, 4.244, 7.634], [8.922, 4.667, 10.604], [8.617, 10.298, 12.504], [1.28, 6.639, 9.223], [1.892, 1.646, 9.776], [5.701, 8.067, 14.459], [4.646, 3.991, 9.272], [5.499, 5.379, 9.93], [3.598, 0.368, 7.846], [8.024, 10.09, 8.59], [3.265, 3.415, 11.99], [0.903, 6.519, 17.006], [4.524, 2.376, 6.157], [1.084, 0.961, 5.925], [5.212, 10.276, 5.84], [9.383, 9.387, 6.036], [7.816, 9.135, 11.654], [8.911, 2.024, 13.574], [3.555, 9.064, 13.038], [1.238, 4.073, 6.022], [2.177, 0.593, 8.635], [4.113, 4.438, 7.814], [8.033, 9.283, 15.389], [6.049, 7.687, 5.826], [3.183, 4.665, 12.984], [2.629, 0.649, 5.444], [1.748, 0.227, 11.923], [6.416, 9.444, 15.284], [6.734, 9.429, 7.826], [9.28, 9.691, 7.642], [1.032, 0.646, 7.513], [7.341, 1.715, 11.231], [1.711, 2.858, 12.015], [10.042, 1.586, 11.167], [10.432, 10.447, 5.343], [4.257, 4.004, 6.256], [5.228, 4.448, 17.372], [9.122, 4.749, 12.175], [1.968, 9.278, 12.578], [7.936, 3.654, 9.788], [0.467, 5.274, 8.654], [5.114, 8.484, 12.97], [8.257, 6.05, 9.998], [4.899, 7.027, 12.168], [6.55, 6.152, 6.139], [5.424, 9.822, 23.845], [7.889, 8.403, 22.502], [2.874, 9.946, 23.958], [2.52, 8.809, 18.042], [7.613, 1.292, 18.54], [0.079, 0.995, 21.906], [3.861, 2.839, 17.315], [10.397, 9.973, 24.001], [9.725, 1.399, 23.648], [7.243, 4.149, 19.226], [0.039, 8.211, 21.87], [8.99, 2.804, 20.834], [9.492, 4.736, 23.515], [0.48, 3.91, 15.257], [8.823, 2.734, 16.434], [7.684, 6.494, 20.619], [0.036, 1.548, 18.657], [0.033, 4.981, 21.771], [2.985, 6.603, 23.886], [7.914, 4.551, 22.331], [3.372, 1.362, 20.026], [0.489, 3.062, 23.794], [8.358, 6.429, 23.976], [6.645, 10.007, 22.275], [0.754, 1.085, 16.26], [4.533, 2.862, 19.324], [5.333, 5.108, 21.829], [0.287, 2.889, 17.043], [5.453, 1.347, 22.039], [3.466, 8.361, 19.769], [4.128, 8.285, 23.396], [1.818, 3.058, 22.269], [6.493, 10.074, 18.518], [2.641, 8.312, 21.982], [1.53, 10.009, 22.352], [9.857, 6.621, 19.31], [4.18, 1.099, 23.649], [1.068, 10.31, 18.069], [4.662, 7.027, 19.074], [9.551, 8.078, 23.553], [0.298, 6.488, 23.857], [10.135, 4.228, 18.625], [2.719, 4.85, 22.041], [2.013, 2.806, 20.346], [5.706, 1.789, 24.657], [1.152, 5.599, 18.66], [10.078, 9.662, 19.404], [8.576, 3.008, 24.357], [6.854, 6.377, 22.458], [8.897, 4.712, 20.213], [7.964, 0.919, 22.927], [2.793, 1.205, 18.087], [4.248, 4.986, 23.55], [7.11, 3.235, 17.421], [7.657, 10.055, 20.457], [2.091, 10.14, 20.272], [6.481, 3.961, 14.518], [3.405, 3.063, 23.719], [0.154, 9.149, 16.585], [3.575, 6.034, 15.679], [2.074, 6.666, 20.128], [5.477, 6.815, 23.832], [2.658, 1.194, 22.127], [1.612, 6.513, 22.288], [9.145, 1.087, 19.956], [5.263, 8.406, 21.695], [5.937, 4.342, 24.336], [4.782, 10.129, 19.543], [2.295, 4.769, 14.789], [7.666, 5.158, 16.622], [8.847, 8.201, 20.099], [6.766, 2.856, 23.417], [10.157, 6.749, 12.915], [7.722, 8.429, 18.466], [2.086, 4.023, 17.579], [5.647, 1.976, 16.707], [8.502, 7.794, 12.072], [8.735, 4.111, 14.585], [3.49, 3.069, 15.328], [5.252, 5.033, 19.58], [0.94, 9.174, 13.815], [9.053, 6.319, 14.62], [5.268, 2.176, 14.33], [6.202, 9.238, 12.029], [5.782, 9.397, 16.766], [5.734, 5.662, 15.606], [2.273, 7.966, 15.785], [5.861, 0.104, 14.352], [9.091, 7.196, 16.742], [9.869, 10.484, 14.96], [4.358, 2.334, 12.36], [3.56, 7.429, 9.874]]}, "structure_after_r2SCAN": {"cell_angstrom": [10.5, 10.5, 30.0], "elements": "Si Si O O Si O Si O Si Si O O O O O O Si O O Si O O Si O O O O O Si O O O O Si O O Si Si O O Si O Si Si O O Si Si O O O O O O Si O O O O O O O Si O O Si O Si Si O O Si O O O O O O Hf O Hf O O O Hf O O O O O O O Hf O O Hf O O O Hf O Hf Hf Hf Hf O Hf O Hf Hf O Hf O O O O O Hf O O Hf Hf O O Hf Hf O O O O O O O O O Hf Hf O O O Hf O Hf Hf Eu O O O O Eu O Eu O O Eu O O Eu La O La Eu O O", "tags": "01010000111000011101111001001111111001100001110001010110001110011110111022211112211121111122122211112122122121122121211221212111121112221121111211111111111111111111", "positions_angstrom": [[4.026, 0.804, 6.313], [8.657, 1.327, 12.058], [7.85, 9.579, 5.467], [6.154, 7.633, 9.828], [6.425, 9.243, 6.224], [7.815, 1.216, 8.68], [9.622, 6.257, 6.142], [5.628, 2.714, 8.96], [4.858, 7.038, 10.609], [1.074, 1.599, 11.22], [1.5, 8.15, 11.375], [0.784, 2.546, 5.622], [5.471, 4.987, 5.673], [0.204, 5.222, 5.441], [9.85, 6.064, 7.76], [1.371, 6.324, 14.014], [7.098, 2.262, 9.676], [1.958, 9.478, 9.202], [6.724, 6.075, 7.734], [6.836, 6.279, 9.292], [10.389, 4.509, 9.916], [3.465, 3.91, 10.341], [2.007, 7.97, 9.815], [9.876, 7.841, 5.795], [8.093, 5.905, 5.632], [8.129, 9.488, 10.052], [2.8, 4.302, 5.561], [1.184, 4.244, 7.634], [8.896, 4.636, 10.558], [8.561, 10.243, 12.429], [1.279, 6.636, 9.196], [1.869, 1.629, 9.78], [5.651, 7.896, 14.416], [4.641, 4.004, 9.281], [5.478, 5.385, 9.948], [3.598, 0.368, 7.846], [8.024, 10.09, 8.59], [3.185, 3.379, 11.913], [0.795, 6.418, 16.871], [4.524, 2.376, 6.157], [1.084, 0.961, 5.925], [5.212, 10.276, 5.84], [9.383, 9.387, 6.036], [7.698, 9.104, 11.594], [8.878, 1.939, 13.507], [3.412, 9.128, 13.041], [1.238, 4.073, 6.022], [2.177, 0.593, 8.635], [4.113, 4.438, 7.814], [7.847, 9.3, 15.329], [6.049, 7.687, 5.826], [3.254, 4.578, 12.966], [2.629, 0.649, 5.444], [1.572, 0.26, 11.962], [6.245, 9.263, 15.255], [6.734, 9.429, 7.826], [9.28, 9.691, 7.642], [1.032, 0.646, 7.513], [7.272, 1.706, 11.211], [1.589, 2.922, 11.958], [9.955, 1.59, 11.064], [10.432, 10.447, 5.343], [4.257, 4.004, 6.256], [5.146, 4.303, 17.158], [9.056, 4.693, 12.128], [1.856, 9.286, 12.544], [7.944, 3.624, 9.722], [0.467, 5.274, 8.654], [5.06, 8.742, 13.033], [8.236, 6.022, 9.968], [4.813, 7.211, 12.171], [6.55, 6.152, 6.139], [5.269, 9.773, 23.65], [7.735, 8.354, 22.307], [2.72, 9.897, 23.763], [2.422, 8.768, 17.884], [7.489, 1.232, 18.406], [-0.071, 0.942, 21.712], [3.762, 2.719, 17.152], [10.242, 9.925, 23.806], [9.571, 1.35, 23.453], [7.151, 4.093, 19.029], [-0.118, 8.15, 21.679], [8.868, 2.758, 20.673], [9.338, 4.688, 23.32], [0.405, 3.808, 15.184], [8.742, 2.595, 16.331], [7.549, 6.438, 20.437], [-0.078, 1.476, 18.554], [-0.115, 4.939, 21.582], [2.831, 6.554, 23.69], [7.759, 4.502, 22.136], [3.273, 1.308, 19.879], [0.335, 3.013, 23.599], [8.204, 6.38, 23.781], [6.491, 9.958, 22.08], [0.708, 1.008, 16.189], [4.453, 2.744, 19.127], [5.193, 5.05, 21.647], [0.184, 2.796, 16.958], [5.299, 1.298, 21.844], [3.355, 8.325, 19.616], [3.974, 8.237, 23.201], [1.664, 3.009, 22.074], [6.382, 10.021, 18.416], [2.487, 8.264, 21.787], [1.376, 9.96, 22.156], [9.747, 6.562, 19.168], [4.026, 1.05, 23.454], [0.962, 10.236, 17.975], [4.57, 7.05, 18.882], [9.396, 8.029, 23.358], [0.144, 6.44, 23.662], [10.026, 4.165, 18.478], [2.564, 4.802, 21.846], [1.934, 2.787, 20.161], [5.552, 1.741, 24.462], [1.048, 5.504, 18.519], [9.947, 9.606, 19.299], [8.422, 2.96, 24.162], [6.7, 6.329, 22.263], [8.764, 4.659, 20.05], [7.81, 0.87, 22.732], [2.689, 1.137, 17.959], [4.094, 4.938, 23.355], [7.001, 3.108, 17.276], [7.519, 9.999, 20.291], [1.963, 10.09, 20.091], [6.379, 3.805, 14.196], [3.25, 3.014, 23.524], [0.03, 9.064, 16.514], [3.434, 5.926, 15.628], [1.991, 6.596, 19.933], [5.323, 6.766, 23.637], [2.504, 1.146, 21.932], [1.458, 6.464, 22.092], [9.028, 1.025, 19.828], [5.1, 8.359, 21.507], [5.782, 4.293, 24.141], [4.669, 10.096, 19.423], [2.201, 4.662, 14.724], [7.557, 4.994, 16.393], [8.726, 8.142, 19.966], [6.611, 2.807, 23.222], [10.088, 6.769, 12.794], [7.62, 8.392, 18.318], [2.011, 3.944, 17.423], [5.558, 1.842, 16.508], [8.245, 7.716, 12.056], [8.671, 4.064, 14.471], [3.382, 2.924, 15.166], [5.113, 4.992, 19.368], [0.787, 9.046, 13.73], [9.003, 6.335, 14.543], [5.148, 2.005, 14.136], [6.095, 9.33, 11.874], [5.572, 9.37, 16.692], [5.612, 5.531, 15.299], [2.17, 7.872, 15.671], [5.492, -0.32, 14.093], [8.991, 7.123, 16.665], [9.745, 10.465, 14.885], [4.17, 2.165, 12.164], [3.555, 7.447, 9.812]]}, "run_times": ["melt and quench of 2 cells with the learned potential PET-MAD, 64 runs (164 atoms): 1,841 to 7,386 s each on 4 vCPUs (AMD EPYC, Intel Xeon).", "r²SCAN relaxation in VASP, 128 runs (164 atoms): 1,684 to 7,032 s each on 16 vCPUs (AMD EPYC, Intel Xeon).", "HSE06 single point in VASP, 4 runs (164 atoms): 1,469 to 5,395 s each on 16 vCPUs (AMD EPYC, Intel Xeon)."]}